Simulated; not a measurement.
{"material": "amorphous SiO₂/largely crystalline HfO₂ with an oxide layer of 50% Lu and 50% Nb, at 3.6×10¹⁴ cations/cm²", "family": "thinner and thicker dipole layers between amorphous silica and largely crystalline hafnia", "design": {"dopant": "Lu", "codopant": "Nb", "share": 50, "cations": 4}, "added_cations_1e14_per_cm2": {"Lu": 1.81, "Nb": 1.81}, "method": "Learned potentials made this structure. NEP89 quenched the two films, and PET-MAD relaxed them, and then, with every mass set to 25 u, melted the middle of the stack at 5000 K, held it at 3200 K for 4.5 ps, cooled it to 1400 K in 9 ps and then to 100 K, and relaxed it. r²SCAN at 500 eV (PAW, Γ point, dipole correction) then relaxed it for up to 12 steps, towards 0.12 eV/Å. Atoms tagged 0 stayed where the potentials put them, and those tagged 2 moved as one body. The undoped stacks' and crystalline oxides' values were calculated beforehand in the DFT code, with the same PAW files. A threshold shift is the vacuum step of a blank, which is the same stack with a layer of HfO₂, less this stack's. The blank's layer has as many cations as this one. What HSE06 adds to the blank is taken from a blank with eight. No cell was tested for whether bonds still join the silica to the hafnia.", "check_against_measurements": "At this dose the method failed its check. With La, Al and Y, mean shifts from the blank were 0.165 V off, where predicting no shift gives 0.166, though the three came out in the measured order. From the stack with no layer, which wasn't the check's zero, they were 0.05 V off. The measured values were interpolated or scaled from other doses, and the other elements and quantities are unchecked at this one. No measured shift was compared for Lu. No measured shift was compared for Nb.", "limits": "There is no silicon channel, gate metal or fixed charge, and the layer was put at the interface by hand. The potentials have no explicit long-range electrostatics. PET-MAD's energies favour large dipoles more than r²SCAN's do, so it probably exaggerates differences between layers. The slab's free faces can set its gap. The melt's height is fixed by an assumed volume for each oxide, which the added thickness mostly repeats.", "note": "This is one small glass. Its step scatters from glass to glass by 0.6 to 1.2 V, depending on the layer, so only the mean of many is a prediction. A state's shares are as the DFT code divides it among the atoms, and another division would give other shares.", "zero_of_the_shifts": "The blank only adds HfO₂ to HfO₂, which should shift nothing, yet its vacuum step lies 0.21 ± 0.05 V from that of the stack with no layer, for an unknown cause. So the zero of these shifts is unsure by about that much, and those from the blank were mostly more negative than the measured ones. This layer's mean shift is negative from the blank and positive from the stack with no layer, so the calculation doesn't show which way it moves a threshold.", "threshold_shift_of_all_cells_V": {"mean": -0.045, "standard_error": 0.076, "cells": 127, "mean_from_the_stack_with_no_layer": 0.175}, "r2SCAN": {"vacuum_step_hafnia_less_silica_eV": -1.723, "slab_gap_eV": 3.701, "highest_filled_state_shares": {"Si": 0.0, "O": 0.94, "Hf": 0.05, "Nb": 0.01, "Lu": 0.01}, "lowest_empty_state_shares": {"Si": 0.0, "O": 0.32, "Hf": 0.13, "Nb": 0.55, "Lu": 0.0}, "threshold_shift_V": 0.463, "largest_force_left_eV_per_angstrom": 0.108, "dopants": {"Lu": {"effective_coordination_number": 5.48, "oxygen_bond_angstrom": 2.205, "share_of_its_oxygens_on_Si": 0.17, "share_of_its_oxygens_on_Hf": 0.83}, "Nb": {"effective_coordination_number": 4.54, "oxygen_bond_angstrom": 1.918, "share_of_its_oxygens_on_Si": 0.0, "share_of_its_oxygens_on_Hf": 0.9}}, "Si_O_Si_bridges": 44, "oxygens_on_one_Si": 8, "O_O_bonds": 0}, "structure_from_the_learned_potentials": {"cell_angstrom": [10.5, 10.5, 28.0], "elements": "Si O Si O O O O O O Si O O O O Si Si O Si O Si O O O O Si O Si Si O O Si O O Si Si Si O O O Si O Si O O O Si Si Si Si O O O O O O O O O O O Si Si O O Si O O Si O O O O O O O Hf Hf O O Hf O O O Hf O O Hf O Hf O O Hf O Hf O O Hf Hf O O Hf O O Hf O O O O Hf Hf Hf O O O O O Hf O Hf O O O O O O O O Hf Hf O O O Hf Hf Hf O O O O O O Hf Hf O O O Nb O O Lu O O Nb Lu O O", "tags": "000101000011010100011110011110011111011001010010000110010001110111100011112121111121212121212111112212112121222211122122222112111221221212221222111111111111", "positions_angstrom": [[9.522, 5.212, 6.466], [1.116, 10.161, 7.677], [8.882, 2.516, 6.459], [2.662, 9.696, 11.987], [2.77, 6.05, 5.634], [8.332, 3.084, 12.467], [8.828, 3.955, 5.682], [6.67, 3.954, 9.032], [2.35, 8.626, 5.752], [1.227, 9.735, 6.087], [2.645, 2.628, 11.844], [9.502, 5.582, 12.372], [7.623, 1.512, 6.192], [4.169, 8.354, 10.047], [9.323, 7.994, 6.406], [3.412, 4.476, 9.184], [2.025, 3.406, 5.371], [4.542, 7.228, 8.917], [2.175, 1.933, 7.422], [3.552, 9.781, 10.634], [8.603, 1.289, 10.572], [0.951, 1.866, 9.711], [8.778, 5.059, 15.13], [5.944, 7.46, 8.098], [6.15, 8.318, 6.718], [4.89, 0.107, 11.078], [9.713, 7.053, 11.711], [9.889, 7.966, 9.533], [2.824, 0.147, 9.453], [8.635, 5.38, 7.834], [1.447, 2.0, 5.965], [7.217, 9.591, 10.494], [6.262, 2.405, 10.96], [5.241, 8.279, 14.005], [9.377, 4.096, 11.751], [1.528, 2.982, 10.75], [1.71, 0.561, 5.244], [4.233, 3.12, 9.48], [5.859, 8.626, 12.53], [3.375, 7.465, 6.202], [9.518, 6.581, 5.624], [7.572, 1.854, 11.719], [7.717, 8.217, 6.298], [4.34, 5.754, 9.555], [3.365, 7.484, 7.827], [2.111, 4.739, 6.348], [10.387, 8.915, 14.21], [8.258, 4.146, 8.809], [6.875, 0.624, 7.358], [3.033, 4.495, 7.643], [9.944, 7.774, 7.912], [0.352, 10.405, 13.879], [0.384, 3.463, 11.87], [5.924, 9.937, 6.811], [8.842, 2.826, 8.057], [8.657, 7.298, 10.453], [4.935, 7.755, 5.747], [0.576, 4.932, 6.846], [10.242, 9.147, 5.718], [9.826, 9.565, 9.836], [8.434, 10.376, 9.788], [5.769, 2.686, 9.459], [5.98, 1.523, 8.351], [0.48, 7.331, 10.633], [6.22, 9.953, 11.721], [9.032, 4.278, 10.2], [6.786, 7.015, 17.507], [1.67, 0.915, 8.574], [10.326, 1.927, 6.088], [8.086, 10.448, 8.204], [2.011, 4.338, 9.991], [1.396, 8.236, 14.482], [5.247, 2.19, 16.31], [4.232, 6.979, 13.993], [1.417, 4.554, 22.752], [1.333, 1.77, 16.219], [8.422, 5.999, 21.221], [8.394, 0.88, 19.079], [2.96, 7.96, 16.803], [10.316, 7.342, 18.638], [6.662, 10.096, 17.684], [1.364, 8.564, 18.714], [6.665, 2.163, 20.746], [9.613, 2.42, 18.639], [1.41, 2.11, 22.689], [4.256, 9.486, 14.457], [3.166, 3.406, 22.328], [1.8, 1.236, 18.893], [6.667, 3.413, 22.332], [6.228, 4.821, 16.397], [4.92, 9.804, 22.748], [3.218, 6.888, 18.48], [10.164, 7.406, 20.73], [3.445, 2.524, 18.79], [8.775, 8.651, 18.31], [2.171, 0.002, 16.154], [2.757, 6.791, 15.232], [2.452, 10.158, 13.949], [6.67, 10.133, 20.935], [8.423, 9.811, 22.746], [6.495, 1.744, 17.878], [3.17, 4.877, 20.936], [1.464, 6.004, 19.116], [6.468, 8.454, 18.771], [10.166, 10.132, 20.924], [7.858, 3.362, 18.415], [3.165, 2.156, 20.74], [9.67, 8.037, 13.007], [4.92, 0.747, 21.226], [10.17, 8.66, 22.314], [1.418, 0.744, 21.213], [10.159, 2.16, 20.734], [10.261, 6.467, 16.767], [4.654, 0.972, 18.936], [8.478, 5.958, 19.157], [8.418, 2.118, 22.697], [4.92, 5.995, 21.225], [2.499, 1.667, 14.365], [3.171, 8.658, 22.318], [6.68, 7.411, 20.739], [3.174, 7.404, 20.735], [3.172, 10.129, 20.927], [4.914, 4.556, 22.756], [9.307, 8.911, 15.478], [0.1, 3.621, 17.335], [1.419, 7.363, 22.684], [5.169, 3.56, 18.442], [2.114, 3.419, 13.607], [8.677, 10.262, 17.015], [8.43, 7.367, 22.696], [6.669, 4.884, 20.942], [3.47, 5.529, 16.831], [8.418, 0.751, 21.22], [1.419, 5.99, 21.217], [6.708, 5.121, 18.404], [4.913, 2.113, 22.702], [0.47, 3.048, 14.834], [4.925, 7.364, 22.694], [8.419, 4.561, 22.753], [10.169, 4.878, 20.932], [4.506, 8.612, 18.759], [6.675, 8.661, 22.324], [10.165, 3.407, 22.324], [1.421, 9.804, 22.739], [7.031, 0.603, 12.6], [7.84, 1.458, 16.474], [10.412, 4.78, 15.797], [2.785, 2.968, 16.948], [3.827, 4.105, 14.444], [2.847, 9.882, 18.038], [6.516, 7.958, 14.899], [1.392, 5.357, 14.613], [4.605, 3.93, 16.149], [8.032, 7.006, 15.781], [10.265, 0.986, 17.279], [4.998, 6.046, 19.168]]}, "structure_after_r2SCAN": {"cell_angstrom": [10.5, 10.5, 28.0], "elements": "Si O Si O O O O O O Si O O O O Si Si O Si O Si O O O O Si O Si Si O O Si O O Si Si Si O O O Si O Si O O O Si Si Si Si O O O O O O O O O O O Si Si O O Si O O Si O O O O O O O Hf Hf O O Hf O O O Hf O O Hf O Hf O O Hf O Hf O O Hf Hf O O Hf O O Hf O O O O Hf Hf Hf O O O O O Hf O Hf O O O O O O O O Hf Hf O O O Hf Hf Hf O O O O O O Hf Hf O O O Nb O O Lu O O Nb Lu O O", "tags": "000101000011010100011110011110011111011001010010000110010001110111100011112121111121212121212111112212112121222211122122222112111221221212221222111111111111", "positions_angstrom": [[9.522, 5.212, 6.466], [1.116, 10.161, 7.677], [8.882, 2.516, 6.459], [2.632, 9.432, 11.957], [2.77, 6.05, 5.634], [8.305, 3.015, 12.445], [8.828, 3.955, 5.682], [6.67, 3.954, 9.032], [2.35, 8.626, 5.752], [1.227, 9.735, 6.087], [2.595, 2.366, 11.65], [9.534, 5.487, 12.364], [7.623, 1.512, 6.192], [4.208, 8.363, 10.02], [9.323, 7.994, 6.406], [3.405, 4.471, 9.185], [2.025, 3.406, 5.371], [4.542, 7.228, 8.917], [2.175, 1.933, 7.422], [3.543, 9.731, 10.653], [8.578, 1.233, 10.573], [0.838, 1.854, 9.61], [8.683, 4.407, 15.002], [5.944, 7.46, 8.098], [6.15, 8.318, 6.718], [4.863, -0.022, 11.259], [9.763, 6.927, 11.638], [9.879, 7.918, 9.521], [2.81, 0.166, 9.515], [8.635, 5.38, 7.834], [1.447, 2.0, 5.965], [7.175, 9.543, 10.47], [6.233, 2.334, 10.955], [5.477, 7.942, 14.045], [9.368, 4.005, 11.736], [1.475, 2.918, 10.654], [1.71, 0.561, 5.244], [4.239, 3.126, 9.471], [6.046, 8.428, 12.572], [3.375, 7.465, 6.202], [9.518, 6.581, 5.624], [7.537, 1.772, 11.718], [7.717, 8.217, 6.298], [4.314, 5.76, 9.563], [3.365, 7.484, 7.827], [2.111, 4.739, 6.348], [10.553, 8.428, 14.246], [8.258, 4.146, 8.809], [6.875, 0.624, 7.358], [3.033, 4.495, 7.643], [9.944, 7.774, 7.912], [0.475, 9.995, 14.266], [0.36, 3.328, 11.816], [5.924, 9.937, 6.811], [8.842, 2.826, 8.057], [8.661, 7.225, 10.439], [4.935, 7.755, 5.747], [0.576, 4.932, 6.846], [10.242, 9.147, 5.718], [9.802, 9.508, 9.859], [8.411, 10.324, 9.788], [5.772, 2.683, 9.458], [5.98, 1.523, 8.351], [0.496, 7.201, 10.524], [6.247, 9.815, 11.78], [9.043, 4.252, 10.193], [6.514, 6.006, 17.248], [1.67, 0.915, 8.574], [10.326, 1.927, 6.088], [8.086, 10.448, 8.204], [2.0, 4.302, 9.989], [1.562, 7.705, 14.284], [4.898, 1.252, 16.109], [4.458, 6.634, 14.027], [1.231, 3.588, 22.545], [1.065, 0.93, 15.861], [8.236, 5.033, 21.015], [8.356, -0.121, 18.853], [2.803, 7.16, 16.638], [10.202, 6.463, 18.46], [6.472, 9.179, 17.667], [1.181, 7.7, 18.573], [6.479, 1.197, 20.539], [9.462, 1.51, 18.441], [1.224, 1.144, 22.482], [4.493, 9.151, 14.491], [2.98, 2.44, 22.121], [1.508, 0.318, 18.802], [6.481, 2.447, 22.125], [6.049, 3.737, 16.239], [4.734, 8.839, 22.541], [3.064, 5.995, 18.291], [9.978, 6.44, 20.524], [3.162, 1.601, 18.563], [8.531, 7.553, 17.883], [2.324, -0.575, 16.109], [2.861, 6.059, 15.037], [2.673, 9.611, 13.956], [6.484, 9.167, 20.728], [8.237, 8.845, 22.539], [6.192, 0.786, 17.605], [2.984, 3.911, 20.729], [1.294, 5.094, 18.913], [6.28, 7.433, 18.567], [9.98, 9.166, 20.718], [7.636, 2.331, 18.192], [2.979, 1.19, 20.534], [9.819, 7.969, 12.862], [4.734, -0.218, 21.019], [9.984, 7.694, 22.107], [1.232, -0.222, 21.007], [9.972, 1.194, 20.528], [10.272, 5.669, 16.608], [4.377, 0.034, 18.692], [8.259, 4.99, 18.943], [8.232, 1.152, 22.491], [4.734, 5.03, 21.018], [2.538, 1.119, 14.183], [2.985, 7.692, 22.112], [6.494, 6.445, 20.533], [2.987, 6.438, 20.529], [2.986, 9.163, 20.721], [4.728, 3.591, 22.549], [9.492, 8.159, 15.456], [-0.165, 2.782, 17.096], [1.233, 6.397, 22.477], [4.911, 2.609, 18.273], [2.065, 2.878, 13.478], [8.458, 9.407, 16.859], [8.243, 6.401, 22.49], [6.483, 3.918, 20.736], [3.398, 4.754, 16.648], [8.232, -0.214, 21.013], [1.233, 5.025, 21.011], [6.514, 4.126, 18.206], [4.727, 1.148, 22.495], [0.356, 2.399, 14.552], [4.739, 6.398, 22.488], [8.233, 3.595, 22.546], [9.982, 3.912, 20.725], [4.338, 7.676, 18.614], [6.489, 7.695, 22.117], [9.979, 2.441, 22.117], [1.235, 8.839, 22.532], [7.044, 0.512, 12.612], [7.478, 0.427, 16.173], [10.318, 4.013, 15.616], [2.485, 2.22, 16.772], [3.76, 3.63, 14.281], [2.711, 9.02, 17.941], [6.769, 7.659, 14.952], [1.344, 4.723, 14.484], [4.37, 3.036, 15.981], [8.099, 6.348, 15.831], [10.036, 0.187, 16.972], [4.819, 5.108, 18.978]]}, "run_times": ["melt and quench of 2 cells with the learned potential PET-MAD, 64 runs (156 atoms): 2,317 to 8,830 s each on 4 vCPUs (AMD EPYC, Intel Xeon).", "r²SCAN relaxation, 128 runs (156 atoms): 82 to 700 s each on 16 vCPUs (AMD EPYC, Intel Xeon).", "HSE06 single point, 4 runs (156 atoms): 394 to 645 s each on 16 vCPUs (AMD EPYC, Intel Xeon)."]}